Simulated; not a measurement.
{"formula": "Bi2Mo2O9", "space_group": "P2_1/c", "property": "a calculation that gave no result", "of": "the optical frequencies, with the atoms that move in each", "method": {"name": "lattice dynamics at Γ, starting from the crystal as relaxed in r²SCAN0", "program": "our DFT code", "in_general": "The harmonic frequencies at the zone centre of the primitive cell are calculated in the ground state's own method and magnetic order, for a metal or an insulator. They leave out the longitudinal shift, anharmonicity and the rest of the zone, so they can't show that a crystal is stable. Against 15 or more crystals' measurements, r²SCAN's and HSE06's highest frequency was typically 2 or 3% off, more if soft. Our DFT code gives the force constants, or VASP the forces on displaced atoms, from which our own scripts take them. The scripts impose the crystal's symmetry and the acoustic sum rule, and find the modes."}, "notes": ["Its times may leave out other runs that it had begun."], "structure": {"cell": {"a": 11.847, "b": 10.783, "c": 16.809, "beta": 134.66}, "sites": [["Bi", "4e", 0.0049, 0.1238, 0.2435], ["Bi", "4e", 0.3406, 0.6199, 0.2528], ["Bi", "4e", 0.3438, 0.6231, 0.6052], ["Bi", "4e", 0.3607, 0.1193, 0.6002], ["Mo", "4e", 0.0036, 0.6272, 0.9208], ["Mo", "4e", 0.0097, 0.6268, 0.59], ["Mo", "4e", 0.3274, 0.622, 0.9174], ["Mo", "4e", 0.338, 0.1334, 0.9224], ["O", "4e", 0.0794, 0.2445, 0.6785], ["O", "4e", 0.0794, 0.5093, 0.8985], ["O", "4e", 0.088, 0.0063, 0.9051], ["O", "4e", 0.099, 0.7394, 0.6955], ["O", "4e", 0.1331, 0.2032, 0.0341], ["O", "4e", 0.149, 0.0577, 0.5994], ["O", "4e", 0.1605, 0.5642, 0.6031], ["O", "4e", 0.1684, 0.6867, 0.0574], ["O", "4e", 0.2082, 0.511, 0.8112], ["O", "4e", 0.2156, 0.2546, 0.8975], ["O", "4e", 0.2177, 0.7415, 0.9074], ["O", "4e", 0.2274, 0.0137, 0.8253], ["O", "4e", 0.4284, 0.5463, 0.0436], ["O", "4e", 0.4416, 0.0708, 0.0576], ["O", "4e", 0.4536, 0.6885, 0.9065], ["O", "4e", 0.4599, 0.1856, 0.9076], ["O", "4e", 0.464, 0.7353, 0.7532], ["O", "4e", 0.4737, 0.0079, 0.7472]], "relaxed_in": "r²SCAN0", "starting_structure": "a measured one from the Crystallography Open Database"}, "notes_on_the_results": {"notes": ["It was stopped before it finished."]}, "run_times": {"this_calculation": ["Our DFT code, r²SCAN0 DFPT Γ-point phonons with their ground state, unfinished (104 atoms, 2 k-points): 20 h on 32 vCPUs (Intel Xeon)."]}}